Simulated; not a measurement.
{"formula": "LiZr(CO3)(PO4)", "space_group": "P2_1", "property": "band gap", "method": {"name": "HSE06, without phonons or spin–orbit coupling, but for the values that name the coupling", "program": "dft"}, "notes": ["HSE06's band edges were sought on its k-mesh, at points where the ground state's bands lie at or near their edges, and where its own levels pointed to a narrower gap. So a place that symmetry doesn't fix is usually taken from those bands, and is only rough.", "Coordinates of k are in the reciprocal axes of the conventional cell."], "structure": {"cell": {"a": 5.96, "b": 6.486, "c": 8.581, "beta": 93.92}, "sites": [["Li", "2a", 0.2337, 0, 0.1426], ["Zr", "2a", 0.2973, 0.5543, 0.6652], ["C", "2a", 0.2541, 0.6351, 0.9558], ["P", "2a", 0.2366, 0.0538, 0.5254], ["O", "2a", 0.017, 0.553, 0.5125], ["O", "2a", 0.0846, 0.5848, 0.8528], ["O", "2a", 0.2292, 0.7166, 0.0817], ["O", "2a", 0.3081, 0.2442, 0.622], ["O", "2a", 0.311, 0.8633, 0.6199], ["O", "2a", 0.3544, 0.0534, 0.3706], ["O", "2a", 0.4479, 0.5929, 0.8978]], "relaxed_in": "r²SCAN", "starting_structure": "a calculated one from the Alexandria database"}, "values": {"band_gap_eV": 6.28, "gap_type": "indirect", "valence_top_at": "zone-boundary point k = (0, 0, 0.5)", "conduction_bottom_at": "near k = (0.5, 0.33, 0)", "least_direct_gap_eV": 6.37, "least_direct_gap_at": "near k = (0.5, 0.3, 0)", "band_gap_with_spin_orbit_eV": 6.27}, "ground_state": {"method": "r²SCAN", "program": "dft", "energy_above_hull_meV_per_atom": 57, "band_gap_eV": 5.01, "magnetic_order": "none"}, "notes_on_the_results": {"notes": ["The gap with spin–orbit coupling is HSE06's, less the 0.01 eV that the coupling takes from the gap in r²SCAN on this structure."], "on_the_method": {"known_error": "In our tests on 19 crystals other than halides to which it gave over 6 eV, HSE06 missed the measured gap, mostly an edge of absorption, by 0.65 eV on average, and was usually too narrow."}}, "run_times": {"this_property": ["HSE06 single point with band energies (22 atoms, 24 k-points, bands at 6 k-points): 23 s on 16 vCPUs (Intel Xeon).", "r²SCAN+SOC single point with band energies (22 atoms, 36 k-points, with a search for the band edges over many further k-points): 2.2 min on 16 vCPUs (Intel Xeon).", "Together these used 41 vCPU-minutes.", "Of these, the runs added for a study of the band edges with spin–orbit coupling (methods run: r²SCAN+SOC) used 35 vCPU-minutes.", "A calculation may also rest on runs that weren't added for it."]}}